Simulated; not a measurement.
{"film": "amorphous Zn₂SiO₄", "guest": "Mg", "method": "Plane-wave PAW DFT in our DFT code, at Γ, in fixed periodic cells with one added atom of the guest. Many starts were proposed by a learned potential, and r²SCAN found every structure here, with a cutoff of 330 eV, coarse grids and a held total spin. Energies are single points at those structures, with a free spin and the program's search for lower electronic states, in r²SCAN, r²SCAN+rVV10 and PBEsol at 570 eV, and in HSE06 and DD-PBE0 at 510 eV. (The cutoffs are smooth, and the program's warnings quote their upper ends, 10% higher.) Another method may prefer another site, spin or path than r²SCAN's. DD-PBE0 is PBE0 with 1/ε∞ of exact exchange, here 0.32. A full shell with a wide gap was tested for a magnetic state only in r²SCAN. There is no spin–orbit coupling, and no thermal or zero-point term. A cell's highest filled and lowest empty Kohn–Sham levels are given where they lie at the guest, shifted for its images, which can put them outside the gap.", "cells": "The film is modelled by 5 periodic cells, with no surface, which were chosen from 8 for a low energy and a wide gap. They were quenched from the melt, with springs to keep hot anions from pairing: 5 by the learned potential NEP89, under 1 GPa, at a median of about 8 K/ps. The learned potential PET-MAD-S 1.6 then annealed each briefly and kept whichever of 320 or more local disturbances lowered it, and r²SCAN+rVV10 relaxed it to zero stress. This record uses 2 of them.", "check_against_measurements": "We found no measured energy of solution or charge level to check these against. Ten ions' bonds in silica, two silicate glasses and As₂Se₃ were a mean of 3.7% from those in X-ray absorption, and mostly too long, which missed our mark of 3%. The measured ions have compensating charges nearby, which these lack, and six are in a glass of another composition.", "known_errors": "Cells scatter by a median 0.14 eV, and in 10 trials another seed's first search moved the stablest energy by a mean of 0.15 eV (each about 6% of a typical one), and at worst by 0.65 eV. In cells four times as large, 9 energies at charge +1 moved by a mean of 0.02 eV (about 1%), 16 at +2 by 0.10 eV (2%), and 10 at higher charges by 0.25 eV (5%), and at worst by 0.53 eV. About a tenth of charged sites have a potential that is centred away from the guest, and can be further off. VASP's r²SCAN, at the same structures, differed from 21 energies of solution by a mean of 0.04 eV (1.5%). A search twice as hard found a site over 0.1 eV lower for 16 of 81 charges, and ended that much higher for 3. Real films have rarer and deeper sites, and other defects, than a few small cells do, and their density may differ.", "film_alone": {"atoms_in_a_cell": {"O": 64, "Si": 16, "Zn": 32}, "density_g_per_cm3": 4.56, "r²SCAN_permittivity_at_Γ_as_a_median_of_three_cells": {"static": 9.92, "optical": 3.15}, "gap_at_Γ_eV": {"r²SCAN": 2.85, "r²SCAN+rVV10": 2.79, "PBEsol": 2.27, "HSE06": 4.15, "DD-PBE0": 5.62}}, "definitions": "An energy of solution is that of moving one atom from its own crystal (hcp Mg, relaxed in each semilocal method on a dense mesh), or from the vacuum, to the lowest site found in a cell. Any electrons go to or from the middle of that method's gap. A real contact sets another Fermi level, and each eV higher adds the charge × 1 eV, so a negative energy needn't mean that the metal dissolves. A charge is the whole cell's, and needn't be the guest's oxidation state. Its images are corrected by Kumagai and Oba's scheme. Charges from 0 to +2 were tried. A learned potential relaxed over 100 starts in a cell, in its voids and its bonds, and at each charge r²SCAN relaxed the lowest few and some others. In cell 1 r²SCAN also started from low sites found there for Ag, Zn and Cu. In cell 2 r²SCAN also started from low sites found there for Ir, Pt and Co. The guest replaces no atom, so a slow reaction with the film could end lower. A charge has values only if r²SCAN leaves no loose electron, hole or spin in the film in at least half of the cells, though the film's own bonds may take up or give a pair of electrons. A level under 0 or over the gap lies in a band. Two of the film's atoms count as bonded up to 0.33 Å over their covalent radii's sum, unless both are Si, Ge, B or P and they share two or more N, O or C neighbours. A bond is listed as broken or made only if their distance also changes by over 0.5 Å, and a metal's contacts with metals, Si or Ge aren't listed.", "methods_agree_on": {"the_sign_from_its_crystal": true, "the_sign_from_the_free_atom": true}, "doubts": ["Some of these results are doubtful; see the notes after them."], "notes_on_the_results": {"doubts": ["At charge 0 in cell 2, in r²SCAN, r²SCAN+rVV10, PBEsol, HSE06 and DD-PBE0, an electron lies in the film, away from the guest.", "At charge 0 in cell 2, the program questions the state or energy in HSE06 and DD-PBE0 (gap_may_close).", "At charge 0 in cell 2, a site that was lower only by the film's own settling was passed over.", "At charge 0, the cells' sites rank quite differently in DD-PBE0 than in r²SCAN, so the mean there is probably too high, and its levels unsure.", "At charge +2 in cell 2, a site that was lower only by the film's own settling was passed over."]}, "run_times": ["the guest's starting places, by geometry alone, 2 runs: 12 s each on 4 vCPUs (Intel Xeon).", "relaxations with a learned potential, and not DFT, 12 runs (113 atoms): 6 to 21 s each on one shared H100.", "relaxations at each charge, in r²SCAN at the searches' cutoff, in our DFT code, 2 runs (113 atoms): 695 to 1,086 s each on 8 vCPUs (AMD EPYC 9755).", "relaxations at each charge, in r²SCAN at the searches' cutoff, in our DFT code, 6 runs (113 atoms): 33 to 391 s each on 4 vCPUs (AMD EPYC 9755).", "single points in r²SCAN, then r²SCAN+rVV10, then PBEsol, with the search for lower states, in our DFT code, 6 runs (112 to 113 atoms): 65 to 174 s each on 8 vCPUs (AMD EPYC, AMD EPYC 9755, Intel Xeon).", "single points in HSE06, then DD-PBE0, with the search for lower states, in our DFT code, 2 runs (112 atoms): 13 to 15 s each on one H200.", "relaxations of the film with the guest taken out, in r²SCAN at the searches' cutoff, in our DFT code, 7 runs (112 atoms): 82 to 481 s each on 4 vCPUs (AMD EPYC 9755, Intel Xeon).", "single points in r²SCAN, with the search for lower states, in our DFT code, 7 runs (112 atoms): 69 to 166 s each on 8 vCPUs (AMD EPYC 9755).", "single points in HSE06, then DD-PBE0, with the search for lower states, in our DFT code, 4 runs (113 atoms): 14 to 32 s each on one H100.", "the free atom in r²SCAN, in our DFT code (1 atoms): 39 s on 8 vCPUs (AMD EPYC).", "the free atom in r²SCAN+rVV10, in our DFT code (1 atoms): 51 s on 8 vCPUs (AMD EPYC).", "the free atom in PBEsol, in our DFT code (1 atoms): 7 s on 8 vCPUs (AMD EPYC).", "the free atom in HSE06, in our DFT code (1 atoms): 27 s on 8 vCPUs (AMD EPYC).", "the free atom in DD-PBE0, in our DFT code (1 atoms): 38 s on 8 vCPUs (AMD EPYC).", "the guest's own crystal, relaxed in r²SCAN, in our DFT code (2 atoms): 18 s on 8 vCPUs (AMD EPYC).", "the guest's own crystal, relaxed in r²SCAN+rVV10, in our DFT code (2 atoms): 13 s on 8 vCPUs (AMD EPYC).", "the guest's own crystal, relaxed in PBEsol, in our DFT code (2 atoms): 9 s on 8 vCPUs (AMD EPYC)."]}